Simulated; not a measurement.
{"series": "Capture at the levels of V_Zr in monoclinic ZrO₂", "what_changes": "the charge", "about": "These values are gathered from the members' own records, and the series may have further members that aren't given here. A pair of members is compared in the methods that have both. The methods disagree on it if two put it in opposite orders, each by more than any stated margin, and it's otherwise too close to tell if one is within that margin. Signs are counted likewise. A percentage is null where the mean size is within the margin. Agreement between methods doesn't show that they're right.", "quantities": [{"quantity": "the level above the valence band, in eV", "methods_and_checks": ["DFT, in supercells of 120 to 224 sites, with the screened hybrid HSE06, r²SCAN with 1/ε∞ of exact exchange (DD-r²SCAN), the middle-range hybrid HISS and plain r²SCAN. Each has its own band edges and its own curves, along the line between the two charges' minima. A small v is a vacancy. HSE06's levels passed their lab check, missing 55 measured ones, mostly in Si, Ge and GaN, by 0.13 eV on average (10% of the gap), while HISS's and r²SCAN's failed it. HSE06's differences within a host missed by 0.14 eV, nearly their own mean size, its only three in oxides were about 0.4 eV too shallow, and no gate oxide or silicon nitride was checked."], "members": [{"member": "(+2/+1)", "note": "Its own record has further notes. It's outside the gap in r²SCAN. The search for starts, in HSE06 or r²SCAN, met a state well under its own lowest V_Zr(+2), at this charge or another, in which the host had rearranged further or another defect had formed. That state wasn't taken as a start.", "HSE06": 0.43, "DD-r²SCAN": 0.83, "HISS": 0.9}, {"member": "(+1/0)", "HSE06": 1.8, "DD-r²SCAN": 2.02, "HISS": 1.82, "r²SCAN": 1.52}, {"member": "(0/-1)", "note": "Its own record has further notes.", "HSE06": 2.49, "DD-r²SCAN": 2.66, "HISS": 2.63, "r²SCAN": 2.11}, {"member": "(-1/-2)", "HSE06": 4.48, "DD-r²SCAN": 4.76, "HISS": 4.93, "r²SCAN": 3.8}]}, {"quantity": "the mean of the two charges' relaxation energies, in eV", "methods_and_checks": ["DFT, in supercells of 120 to 224 sites, with the screened hybrid HSE06, r²SCAN with 1/ε∞ of exact exchange (DD-r²SCAN), the middle-range hybrid HISS and plain r²SCAN. Each has its own band edges and its own curves, along the line between the two charges' minima. A small v is a vacancy. These missed their lab check: 20 in HSE06, mostly in GaN, were too large by 0.17 eV on average (53% of their mean), as an offset and not a factor, though changes within a host were good to 28%."], "members": [{"member": "(+2/+1)", "note": "Its own record has further notes. HSE06's, DD-r²SCAN's and r²SCAN's rest on an extended curve.", "HSE06": 1.15, "DD-r²SCAN": 1.24, "HISS": 1.36}, {"member": "(+1/0)", "HSE06": 1.16, "DD-r²SCAN": 1.18, "HISS": 1.28, "r²SCAN": 0.99}, {"member": "(0/-1)", "note": "Its own record has further notes.", "HSE06": 1.29, "DD-r²SCAN": 1.33, "HISS": 1.41}, {"member": "(-1/-2)", "note": "r²SCAN's rests on an extended curve.", "HSE06": 1.06, "DD-r²SCAN": 1.1, "HISS": 1.17, "r²SCAN": 0.9}]}, {"quantity": "the classical barrier to capturing an electron, in eV, where the level is in the gap and the curves give one under 2.5", "methods_and_checks": ["DFT, in supercells of 120 to 224 sites, with the screened hybrid HSE06, r²SCAN with 1/ε∞ of exact exchange (DD-r²SCAN), the middle-range hybrid HISS and plain r²SCAN. Each has its own band edges and its own curves, along the line between the two charges' minima. A small v is a vacancy. These missed their lab check: half of 16 in HSE06 were 0.12 to 2.3 eV where the measured activation energy is under 0.09, so a high one doesn't show that the real capture is slow."], "members": [{"member": "(+2/+1)", "note": "Its own record has further notes. HSE06's is over 2.5."}, {"member": "(+1/0)", "note": "HSE06's, DD-r²SCAN's, HISS's and r²SCAN's rest on an extended curve."}, {"member": "(0/-1)", "note": "Its own record has further notes. HSE06's, DD-r²SCAN's and HISS's rest on an extended curve."}, {"member": "(-1/-2)", "note": "DD-r²SCAN's and r²SCAN's rest on an extended curve.", "HSE06": 0.02, "DD-r²SCAN": 0.0, "HISS": 0.0, "r²SCAN": 0.09}]}, {"quantity": "the classical barrier to capturing a hole, in eV, where the level is in the gap and the curves give one under 2.5", "methods_and_checks": ["DFT, in supercells of 120 to 224 sites, with the screened hybrid HSE06, r²SCAN with 1/ε∞ of exact exchange (DD-r²SCAN), the middle-range hybrid HISS and plain r²SCAN. Each has its own band edges and its own curves, along the line between the two charges' minima. A small v is a vacancy. These missed their lab check: half of 16 in HSE06 were 0.12 to 2.3 eV where the measured activation energy is under 0.09, so a high one doesn't show that the real capture is slow."], "members": [{"member": "(+2/+1)", "note": "Its own record has further notes. DD-r²SCAN's rests on an extended curve.", "DD-r²SCAN": 0.03, "HISS": 0.04}, {"member": "(+1/0)"}, {"member": "(0/-1)", "note": "Its own record has further notes. HSE06's, DD-r²SCAN's, HISS's and r²SCAN's rest on an extended curve."}, {"member": "(-1/-2)", "note": "HSE06's is over 2.5."}]}]}